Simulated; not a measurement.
{"title": "The resistivity that dilute Ru adds to MoSi2", "method": "Plane-wave PAW DFT in our DFT code, at 570 eV with a Fermi–Dirac smearing of 0.1 eV. In a small cell of 81 sites, r²SCAN relaxed each defect from one or more shaken starts with no symmetry, and the lowest end was searched for lower electronic and magnetic states in each functional but LAK, which is run without spin, and only where r²SCAN finds no moment. A moment that gains under 0.01 eV is dropped. That form, and up to two within 0.2 eV of it, were then relaxed with their symmetry held in a large cell of 225 sites at the crystal's own lattice, which chose between them. The resistivity is that of a lone defect in the infinite metal, to all orders in the large cell's self-consistent potential (on 4×4×4 k-points), and is averaged over its equivalent sites and orientations. One at.% is one defect for each 100 of the crystal's atoms. PBEsol, RPBE and LAK take the same structure, scaled to their own volume of the crystal. It's the cold, dilute limit, with no phonons, clusters or Kondo effect, and with no spin–orbit coupling unless that is named.", "our tests": "In our r²SCAN tests on about ten symmetric defects in six good metals, a denser mesh or a smearing of 0.04 eV changed the resistivity by at most 2%, and a cell of half the size by at most 4% (or 5% for one very weak scatterer). On 28 impurities' places, about twice as many fresh starts of the same kinds found nothing lower by more than about 0.01 eV, but other kinds of start often did. The functionals' spread is no bound on the error. Where H, B, C, N, O, F, P, S, Cl or Ar stands for a host atom, it was also searched from farther off that site. That found a lower form or pair at about one site in five, as their records say. Other guests had that search only in a few roomy hosts. About 600 of the searched sites also had a wider search in VASP, which led to a still lower form or pair at about 4% of them, so some of the rest probably have one too.", "lab check": "This method passed its lab check on elemental metals. The main method differed from the measured residual resistivities of 67 solutes and vacancies, in 12 elemental metals, by 30% on average, where our limit for passing is 35%. The 6 vacancies were off by a factor of 1.6 on average (5 too high), and the 12 solutes in cobalt by a factor of 1.6 on average (11 too low). The worst was a magnetic solute, too low by a factor of 4.9 in r²SCAN, but within a quarter in three other functionals. The main method differed from 6 less certain values, among them Ru's only two, by a factor of 2.3 on average. We found no measurement for Rh, Ir or a compound.", "host": {"formula": "MoSi2", "structure": "C11b", "space group": "I4/mmm (139)", "a, b and c in r²SCAN, Å": [3.202, 3.202, 7.819]}, "defects": [{"defect": "Ru on the Mo site", "the added resistivity in the dilute limit, in µΩ·cm per at.%, as a mean over directions": {"r²SCAN": 103.0, "PBEsol": 77.8, "RPBE": 87.0, "LAK": 141.0}, "the methods' range, as % of their mean": 62, "that resistivity along each axis, in r²SCAN": {"a": 119.0, "c": 71.9}, "that resistivity from the small cell, in r²SCAN": {"relaxed": 122.0, "with the host's atoms left on their sites": 115.0}, "the relaxed defect, in r²SCAN": {"nearest atoms' distances from it, Å (and those of their sites in the perfect crystal)": ["8 Si at 2.63 (2.60)", "2 Si at 2.63 (2.62)", "4 Mo at 3.17 (3.20)"], "largest move of a host atom, Å": 0.03, "swelling of the crystal at a fixed number of sites, Å³, from the stress": -2.1, "Bader charge, e": -0.69, "host atoms' median Bader charges, e": {"Mo": 0.15, "Si": -0.08}}, "search": {"starts": 1}, "doubts": ["Some of these results are doubtful; see the notes after them."], "notes_on_the_results": {"doubts": ["Defects add very much in this crystal, as they do in semimetals. The value is only the slope at vanishing concentration, with the pure, cold crystal's Fermi level. A whole at.% would shift and blur the bands, and may add far less, as it may at room temperature.", "The small cell's value is 18% higher, so the large one's may not have converged.", "In r²SCAN, PBEsol, RPBE and LAK the program warns that the defect's disturbance fills the supercell."]}}, {"defect": "Ru on the Si site", "the added resistivity in the dilute limit, in µΩ·cm per at.%, as a mean over directions": {"r²SCAN": 89.0, "PBEsol": 97.9, "RPBE": 93.3, "LAK": 77.6}, "the methods' range, as % of their mean": 23, "that resistivity along each axis, in r²SCAN": {"a": 74.3, "c": 119.0}, "that resistivity from the small cell, in r²SCAN": {"relaxed": 88.5, "with the host's atoms left on their sites": 79.0}, "the relaxed defect, in r²SCAN": {"nearest atoms' distances from it, Å (and those of their sites in the perfect crystal)": ["1 Mo at 2.48 (2.40)", "4 Si at 2.52 (2.52)", "1 Si at 2.72 (2.79)", "4 Mo at 2.74 (2.72)"], "largest move of a host atom, Å": 0.08, "distance from the site's middle, Å": 0.22, "swelling of the crystal at a fixed number of sites, Å³, from the stress": 5.2, "Bader charge, e": -0.5, "host atoms' median Bader charges, e": {"Mo": 0.15, "Si": -0.08}}, "search": {"starts": 1}, "doubts": ["Some of these results are doubtful; see the notes after them."], "notes_on_the_results": {"doubts": ["Defects add very much in this crystal, as they do in semimetals. The value is only the slope at vanishing concentration, with the pure, cold crystal's Fermi level. A whole at.% would shift and blur the bands, and may add far less, as it may at room temperature."]}}], "where it sits": {"about": "Each place's energy over the lowest one's, in eV, with any host atom that it replaces returned to the crystal. Vibrations are left out, and this doesn't say how much dissolves. The energies depend on the host's chemical potentials, and are given at the two outer bounds, where one of its own point defects costs nothing. A compound that forms a second phase first can stop an eV or more short of either. A functional is left out if those defects lack it, or if in it they would form by themselves. A place that is lowest at both bounds is lowest at any composition, and otherwise these don't settle it.", "at the bound that is rich in Mo": {"on the Mo site": {"r²SCAN": 0.55, "PBEsol": 0.74, "RPBE": 0.69}, "on the Si site": {"r²SCAN": 0.0, "PBEsol": 0.0, "RPBE": 0.0}}, "at the bound that is rich in Si": {"on the Mo site": {"r²SCAN": 0.0, "PBEsol": 0.0, "RPBE": 0.0}, "on the Si site": {"r²SCAN": 8.3, "PBEsol": 7.89, "RPBE": 7.35}}, "halfway between those": {"on the Mo site": {"r²SCAN": 0.0, "PBEsol": 0.0, "RPBE": 0.0}, "on the Si site": {"r²SCAN": 3.87, "PBEsol": 3.58, "RPBE": 3.33}}}, "series": ["The resistivity of Ru in place of an atom in conductors for wiring (those whose own defects typically add over 60 µΩ·cm per at.%)", "The resistivity of foreign atoms on the Mo site of MoSi2", "The resistivity of foreign atoms on the Si site of MoSi2"], "structures, in r²SCAN": {"crystal": {"primitive vectors, Å": [[0.0, -3.2017, 0.0], [-3.2017, 0.0, 0.0], [1.6009, -1.6009, -3.9094]], "atoms, Å": ["Mo 0 0 0", "Si -1.6009 -1.6009 -1.288", "Si 0 -3.2017 -2.6215"], "supercell, in primitive vectors": [[0, 5, 0], [-5, 0, 0], [-4, 4, 3]]}, "Ru on the Mo site": {"place in the crystal, Å": [0.0, 0.0, 0.0], "nearest atoms, from there": ["Ru 0 0 0", "Si 1.614 1.614 1.296", "Si -1.614 1.614 1.296", "Si 1.614 -1.614 1.296", "Si -1.614 -1.614 1.296", "Si -1.614 1.614 -1.296", "Si 1.614 1.614 -1.296", "Si -1.614 -1.614 -1.296", "Si 1.614 -1.614 -1.296", "Si 0 0 2.634", "Si 0 0 -2.634", "Mo 0 -3.168 0", "Mo 0 3.168 0", "Mo -3.168 0 0", "Mo 3.168 0 0", "Si 0 3.201 2.622", "Si -3.201 0 2.622", "Si 3.201 0 2.622", "Si 0 -3.201 2.622", "Si 0 3.201 -2.622", "Si -3.201 0 -2.622", "Si 3.201 0 -2.622", "Si 0 -3.201 -2.622"]}, "Ru on the Si site": {"place in the crystal, Å": [-1.601, -1.601, -1.288], "nearest atoms, from there": ["Ru 0 0 -0.218", "Si 0 0 2.505", "Si 1.601 1.601 -1.322", "Si -1.601 1.601 -1.322", "Si 1.601 -1.601 -1.322", "Si -1.601 -1.601 -1.322", "Mo 1.613 -1.613 1.305", "Mo -1.613 -1.613 1.305", "Mo 1.613 1.613 1.305", "Mo -1.613 1.613 1.305", "Mo 0 0 -2.697", "Si 0 -3.184 0.003", "Si 0 3.184 0.003", "Si -3.184 0 0.003", "Si 3.184 0 0.003", "Si 0 3.206 2.582", "Si 3.206 0 2.582", "Si -3.206 0 2.582", "Si 0 -3.206 2.582", "Mo 0 3.221 -2.634", "Mo -3.221 0 -2.634", "Mo 3.221 0 -2.634", "Mo 0 -3.221 -2.634", "Si 1.598 1.598 3.913", "Si -1.598 1.598 3.913", "Si 1.598 -1.598 3.913", "Si -1.598 -1.598 3.913"]}}, "run_times": ["r²SCAN relaxation of the perfect crystal in our DFT code (3 atoms): 12 s on 8 vCPUs (AMD EPYC).", "r²SCAN relaxations from several starts, without symmetry, in our DFT code, 2 runs (81 atoms): 803 to 979 s each on 16 vCPUs (AMD EPYC 9755, Intel Xeon Platinum 8488C).", "r²SCAN search for lower electronic states in our DFT code, 2 runs (81 atoms): 519 to 609 s each on 16 vCPUs (Intel Xeon, Intel Xeon Platinum 8488C).", "PBEsol stresses of the perfect crystal, for its volume, in our DFT code (3 atoms): 15 s on 8 vCPUs (AMD EPYC).", "PBEsol search for lower electronic states in our DFT code, 2 runs (81 atoms): 154 to 301 s each on 16 vCPUs (Intel Xeon, Intel Xeon 6975P-C).", "RPBE stresses of the perfect crystal, for its volume, in our DFT code (3 atoms): 17 s on 8 vCPUs (AMD EPYC).", "RPBE search for lower electronic states in our DFT code, 2 runs (81 atoms): 116 to 269 s each on 16 vCPUs (AMD EPYC, Intel Xeon 6975P-C).", "r²SCAN relaxation in our DFT code, 2 runs (225 atoms): 157 to 225 s each on 16 vCPUs (AMD EPYC, Intel Xeon).", "r²SCAN residual resistivity in our DFT code, 5 runs (81 to 225 atoms): 86 to 649 s each on 16 vCPUs (AMD EPYC, AMD EPYC 9755, Intel Xeon).", "PBEsol residual resistivity in our DFT code (225 atoms): 565 s on 16 vCPUs (AMD EPYC 9755).", "RPBE residual resistivity in our DFT code, 2 runs (225 atoms): 485 to 516 s each on 16 vCPUs (Intel Xeon 6975P-C, Intel Xeon Platinum 8488C).", "LAK stresses of the perfect crystal, for its volume, in our DFT code (3 atoms): 19 s on 8 vCPUs (AMD EPYC).", "LAK residual resistivity in our DFT code (225 atoms): 289 s on 16 vCPUs (AMD EPYC).", "r²SCAN single point on the perfect supercell in our DFT code, 2 runs (81 to 225 atoms): 13 to 53 s each on 16 vCPUs (AMD EPYC).", "PBEsol single point on the perfect supercell in our DFT code (225 atoms): 41 s on 16 vCPUs (AMD EPYC).", "RPBE single point on the perfect supercell in our DFT code (225 atoms): 43 s on 16 vCPUs (AMD EPYC).", "r²SCAN stresses of the perfect crystal, for its volume, in our DFT code (3 atoms): 15 s on 8 vCPUs (AMD EPYC).", "r²SCAN residual resistivity in our DFT code, in which at least one calculation stopped for want of memory: 921 s on 16 vCPUs (AMD EPYC 9755).", "r²SCAN residual resistivity in our DFT code (225 atoms): 27 s on one H100.", "PBEsol residual resistivity in our DFT code, in which at least one calculation stopped for want of memory: 415 s on 16 vCPUs (Intel Xeon 6975P-C).", "PBEsol residual resistivity in our DFT code (225 atoms): 23 s on one H100.", "LAK residual resistivity in our DFT code, in which at least one calculation stopped for want of memory: 560 s on 16 vCPUs (AMD EPYC 9755).", "LAK residual resistivity in our DFT code (225 atoms): 33 s on one H100."]}